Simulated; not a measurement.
{"formula": "C20H28N6O6S2", "space_group": "P-1", "property": "orbital make-up of the electronic states", "method": {"name": "r²SCAN+rVV10, with Löwdin's projections of the states", "program": "our DFT code", "known_error": "In our tests on 61 crystals, our DFT code and VASP agreed within 0.05 eV on a centre and 1 point on a share nine times in ten, but another choice of orbitals often changes a share by 10 to 60% of itself, and typically moves a centre by 0.1 eV, or by 0.3 for an early metal's d and 0.7 for a metal's p."}, "notes": ["Our DFT code projects the states on free atoms' orbitals, made orthogonal by Löwdin's method, and our own script averages over energy, so counts and shares are approximate.", "A shell's centre is the mean energy of the middle 80% of its filled states, over all its element's atoms, and its marks are the means around their 10% and 90% points. Its count includes its share of the bonds, so a formally empty shell has one too.", "Energies are from the valence-band top, and states are counted down to −12 eV. A shell may have gaps between its marks, so its centre is a mean and needn't be a level. Weight in a distant band can pull a mark far out, and the centre too.", "The shares of the highest filled and the lowest empty state are means over any states that are degenerate with them. Those within 0.3 eV can differ, since a flatter band nearby can outweigh that state.", "The rest of the states lies in shells that aren't named, such as most elements' outer s, or in no orbital, as between the atoms.", "The remaining notes are on the crystal's structure and ground state.", "In a crystal of molecules, the gap in r²SCAN+rVV10 was typically 35 to 45% narrower than by G₀W₀ in our tests."], "caution": "Some of these results are doubtful; see the notes after them.", "values": {"filled_shells": {"C 2p": {"electrons_per_atom": 2.8, "centre_eV": -4.7, "lower_mark_eV": -9.2, "upper_mark_eV": -1.0}, "H 1s": {"electrons_per_atom": 0.6, "centre_eV": -6.43, "lower_mark_eV": -10.4, "upper_mark_eV": -3.1}, "O 2p": {"electrons_per_atom": 4.8, "centre_eV": -3.64, "lower_mark_eV": -7.4, "upper_mark_eV": -1.6}, "N 2p": {"electrons_per_atom": 4.2, "centre_eV": -5.55, "lower_mark_eV": -10.0, "upper_mark_eV": -1.1}, "S 3p": {"electrons_per_atom": 1.4, "centre_eV": -6.94, "lower_mark_eV": -9.0, "upper_mark_eV": -4.8}}, "shares_within_0.3_eV_of_the_valence_band_top_percent": {"C 2p": 91, "H 1s": 8, "O 2p": 1}, "shares_within_0.3_eV_of_the_conduction_band_bottom_percent": {"C 2p": 91, "O 2p": 4, "S 3p": 1, "the rest": 4}, "shares_of_the_highest_filled_state_percent": {"C 2p": 92, "H 1s": 7, "the rest": 1}, "shares_of_the_lowest_empty_state_percent": {"C 2p": 90, "O 2p": 4, "S 3p": 2, "the rest": 4}}, "structure": {"cell": {"a": 7.174, "b": 7.343, "c": 12.909, "alpha": 89.42, "beta": 76.32, "gamma": 62.42}, "sites": [["C", "2i", 0.0322, 0.2475, 0.3933], ["C", "2i", 0.2381, 0.5619, 0.9675], ["C", "2i", 0.283, 0.0388, 0.8299], ["C", "2i", 0.2898, 0.0285, 0.0249], ["C", "2i", 0.3012, 0.5332, 0.8576], ["C", "2i", 0.3276, 0.56, 0.1406], ["C", "2i", 0.3898, 0.5298, 0.0275], ["C", "2i", 0.3943, 0.0182, 0.9175], ["C", "2i", 0.3929, 0.0109, 0.1059], ["C", "2i", 0.4786, 0.5317, 0.196], ["H", "2i", -0.011, 0.4652, 0.6062], ["H", "2i", -0.006, 1.0172, 0.6135], ["H", "2i", 0.07, 0.6104, 1.01], ["H", "2i", 0.1189, 0.0583, 0.8617], ["H", "2i", 0.1248, 0.0493, 0.0455], ["H", "2i", 0.1595, 0.6096, 0.1835], ["H", "2i", 0.1843, 0.5574, 0.8118], ["H", "2i", 0.2283, 0.4709, 0.6084], ["H", "2i", 0.2288, 0.7862, 0.6162], ["H", "2i", 0.2719, 0.1712, 0.7868], ["H", "2i", 0.3208, -0.0041, 0.3938], ["H", "2i", 0.3187, 0.2344, 0.4], ["H", "2i", 0.3074, 0.0182, 0.1885], ["H", "2i", 0.3734, 0.9021, 0.7706], ["O", "2i", 0.1584, 0.6922, 0.3679], ["O", "2i", 0.483, 0.3793, 0.3789], ["O", "2i", 0.4938, 0.7047, 0.3651], ["N", "2i", 0.0685, 0.5485, 0.6089], ["N", "2i", 0.0695, 0.8615, 0.6154], ["N", "2i", 0.2354, 0.153, 0.4035], ["S", "2i", 0.3967, 0.581, 0.3376]], "relaxed_in": "r²SCAN+rVV10", "starting_structure": "a measured one from the Crystallography Open Database"}, "ground_state": {"method": "r²SCAN+rVV10", "program": "our DFT code", "energy_above_hull_meV_per_atom": 130, "magnetic_order": "none"}, "notes_on_the_results": {"notes": ["What a shell has below the lowest energy that is counted, as in the 2s bands of N, O and F, is left out, so its count can be short. That limit may run through a band here, so the marks and centres of H 1s and N 2p may depend on it."]}, "run_times": {"this_property": ["Our DFT code, r²SCAN+rVV10 single point with density of states (62 atoms, 48 k-points, 405-point k-mesh for the density of states): 2.4 min on 16 vCPUs (AMD EPYC)."]}}